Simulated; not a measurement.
{"formula": "Cs4RbK3Cl8", "space_group": "R-3m", "property": "effective masses", "method": {"name": "r²SCAN+rVV10 without spin–orbit coupling or phonons, as the bare bands' conductivity masses, averaged over each edge's carriers at 300 K", "program": "The DFT code and BoltzTraP2 26.3.1", "known_error": "We have no test on bands as narrow as its holes', whose masses depend strongly on the functional, and whose real carriers often hop as small polarons, while in our tests the electrons' masses of 12 semiconductors were 8% off HSE06's."}, "notes": ["A carrier's mass is the harmonic mean over directions.", "The distance to the next band is the least at one k-point, among the states within 0.1 eV of the edge.", "The calculated cell is nearly 4 copies of a smaller one. That folds the bands, so the next band can be the same one, brought from another wavevector.", "The remaining notes are on the crystal's structure and ground state.", "The gap of a halide in r²SCAN+rVV10 is typically 25 to 35% too narrow, by our tests."], "structure": {"cell": {"a": 9.284, "c": 23.255}, "sites": [["Cs", "3a", 0, 0, 0], ["Cs", "9e", 0.5, 0, 0], ["Rb", "3b", 0, 0, 0.5], ["K", "9d", 0.5, 0, 0.5], ["Cl", "6c", 0, 0, 0.2405], ["Cl", "18h", 0.1636, 0.8364, 0.0918]], "relaxed_in": "r²SCAN+rVV10", "starting_structure": "a calculated one from the Alexandria database"}, "values": {"electron_mass_mₑ": 0.44, "electron_masses_by_direction_mₑ": {"in the ab plane": 0.43, "along c": 0.46}, "electron_density_of_states_mass_mₑ": 0.43, "effective_density_of_conduction_states_at_300_K_per_cm3": 7.2e+18, "distance_to_the_next_conduction_band_eV": 0.36, "hole_mass_mₑ": 5.5, "hole_masses_by_direction_mₑ": {"in the ab plane": 5.3, "along c": 5.8}, "hole_density_of_states_mass_mₑ": 9.8, "effective_density_of_valence_states_at_300_K_per_cm3": 7.7e+20, "distance_to_the_next_valence_band_eV": 0.0}, "ground_state": {"method": "r²SCAN+rVV10", "program": "dft", "energy_above_hull_meV_per_atom": 31, "magnetic_order": "none"}, "run_times": {"this_property": ["r²SCAN+rVV10 single point with band energies, 6 runs (16 atoms, 16 k-points): from 7 s (bands at 17 k-points) to 1.9 min (bands at 320 k-points) on 16 vCPUs, summing to 4.2 min.", "BoltzTraP2, band interpolation and Boltzmann transport (16 atoms, 24 bands, 335 irreducible k-points): 15 s on 4 vCPUs (AMD EPYC).", "Together these used 69 vCPU-minutes."]}}